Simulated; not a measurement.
{"formula": "AlGeTe3", "space_group": "Cmc2_1", "property": "one free layer's structure and bands, and the energy to peel it off the crystal", "method": {"name": "r²SCAN+rVV10", "program": "dft", "known_error": "In our tests its exfoliation energies lay within the wide scatter of measurements for three crystals and 35% under the one measurement for a fourth, and of gapless layers only graphene has been compared, whose work function it put 0.3 eV too low."}, "notes": ["The layer's values leave out spin–orbit coupling.", "The shortest contact between the crystal's layers is Te–Te.", "The layer was relaxed with about 14 Å of vacuum between its images, keeping its symmetry, and wasn't tested for distortions or unstable vibrations. Its cell is converged to about 0.3% by its stress, with any steps made between relaxations in fixed cells.", "The space group and the ground state are the bulk crystal's, as are the sizes of the errors in the later notes, though their warnings about the method hold for the layer too."], "structure": {"free_layer": {"layer_group_in_its_standard_setting": "pm2_1n", "cell": {"a": 3.992, "b": 6.934, "gamma": 90.0}, "columns": ["element", "x", "y", "height_Å"], "atoms": [["Al", 0.5, 0.5322, -2.671], ["Al", 0.0, 0.0322, 2.671], ["Ge", 0.0, 0.9682, -1.911], ["Ge", 0.5, 0.4682, 1.911], ["Te", 0.0, 0.6865, -4.016], ["Te", 0.5, 0.1678, -3.317], ["Te", 0.5, 0.7267, -0.427], ["Te", 0.0, 0.2267, 0.427], ["Te", 0.0, 0.6678, 3.317], ["Te", 0.5, 0.1865, 4.016]], "relaxed_in": "r²SCAN+rVV10"}, "bulk_crystal": {"cell": {"a": 4.061, "b": 21.45, "c": 6.9}, "sites": [["Al", "4a", 0, 0.1241, 0], ["Ge", "4a", 0, 0.3356, 0.0676], ["Te", "4a", 0, 0.0987, 0.3692], ["Te", "4a", 0, 0.2296, 0.8082], ["Te", "4a", 0, 0.4367, 0.3427]], "relaxed_in": "r²SCAN+rVV10", "starting_structure": "a calculated one from the Alexandria database"}}, "values": {"exfoliation_energy_meV_per_Å2": 17.4, "exfoliation_energy_meV_per_atom": 49, "layer_band_gap_eV": 0.0, "layer_states_at_fermi_level_per_eV_per_atom": 0.49, "layer_work_function_eV": 5.26, "layer_magnetic_order": "none", "layer_thickness_between_outermost_nuclei_Å": 8.03, "layer_strain_when_freed_percent": {"least": -1.7, "greatest": 0.5}, "layer_spacing_in_the_crystal_Å": 10.72, "shortest_contact_between_layers_Å": 4.03}, "ground_state": {"method": "r²SCAN+rVV10", "program": "dft", "energy_above_hull_meV_per_atom": 76, "magnetic_order": "none"}, "notes_on_the_results": {"notes": ["The remaining notes are on the crystal's structure and ground state.", "The crystal lies 76 meV per atom above another structure of this formula, one built by analogy with a form of AlSiTe₃, in space group P-31m."]}, "run_times": {"this_property": ["r²SCAN+rVV10 single point, 11 runs (10 atoms): from 17 s (112 k-points, cell with vacuum) to 76 s (784 k-points) on 16 vCPUs (Intel Xeon), summing to 8.1 min.", "r²SCAN+rVV10 relaxation in a fixed cell, 6 runs (10 atoms, 112 k-points, cell with vacuum): from 22 s (4 steps) to 42 s (7 steps) on 16 vCPUs (Intel Xeon), summing to 3.0 min.", "r²SCAN+rVV10 single point with band energies (10 atoms, 112 k-points, bands at 94 k-points, cell with vacuum): 43 s on 16 vCPUs (Intel Xeon).", "Together these used 3.2 vCPU-hours."]}}